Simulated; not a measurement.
{"fragment": "Al(C2H5)(dmap)", "formula": "AlC7H17NO", "abbreviations": {"dmap": "1-dimethylamino-2-propoxide, C5H12NO"}, "face": "Ni₂Al₃(10-11)", "about": "Part of a network of reactions for the thermal atomic layer deposition of Ni2Al3 on itself. The slab was cut from the crystal at rev-vdW-DF2's lattice (a = 4.023, c = 4.895 Å), and is 8.5 Å thick, with its lowest 56% of atoms held and Al outermost. In rev-vdW-DF2 it had the lowest surface energy of 27 endings of 9 low-index faces that aren't polar, each in its smallest cell, at chemical potentials midway between those of the film's equilibria with its two neighbouring solids. In rev-vdW-DF2's tests of this slab with Cl, CO and an adatom, a finer k-mesh than the energies' moved an energy of adsorption by up to 0.01 eV (0.9%), a wider cell (where the site was the same) by 0.01 eV (0.9%), and more held layers by 0.04 eV (2.9%), where the percentages are of those energies' mean size.", "method": "Plane-wave PAW DFT. rev-vdW-DF2 made the structures and vibrations, from starts that learned potentials proposed, and r²SCAN+rVV10, optB88-vdW and RPBE are single points on those structures. optB88-vdW is close kin to rev-vdW-DF2, so their agreement shows little, and RPBE has no dispersion, so it binds large fragments too weakly. A star marks what is adsorbed. Each fragment is alone in its cell on a clean face, where a film that grows is crowded and rough. Energies are electronic, with no zero-point energy unless they say so. The slab is Al96Ni48, with its lowest 80 atoms held, in a cell of 1.93 nm² by 27.5 Å, with a dipole correction. Its k-mesh is 2×2 shifted for structures and 3×3 for energies, which are extrapolated from a Gaussian smearing of 0.2 eV. Each energy had a search for lower electronic states. rev-vdW-DF2's also tested for a magnet, and the other methods have spin only where it found one. Free molecules and solids were relaxed in rev-vdW-DF2 too, in cells and meshes of their own, and each method has one cutoff for them and the slab. Atoms count as bonded within 1.22 times the sum of their covalent radii plus 0.1 Å, and hollows of different stacking aren't told apart. Wavenumbers are with the slab held still, so by the reduced mass the stretch of a bond to one of its atoms is too low, by up to about half where that atom is much the lighter.", "search": "The learned potential PET-MAD relaxed 112 starts, which were made by docking it at random sites. It then tried 96 changes to the lowest. Another learned potential relaxed 144 more starts. DFT relaxed 4 of the proposed structures.", "known_errors": ["Against 9 binding energies of H, O and small molecules on Ru, Rh and Ir, derived from measurements, the mean absolute error was 0.33 eV (29% of the mean size) in rev-vdW-DF2, 0.49 (43%) in r²SCAN+rVV10, 0.33 (29%) in optB88-vdW and 0.29 (25%) in RPBE. In rev-vdW-DF2, all of them were too strong. RPBE's error is mostly that of NH₃ and two alkanes, which it binds too weakly or not at all. In rev-vdW-DF2, 7 differences between them of over 0.2 eV (0.61 on average) were 25% off, and 100% had the right sign. So rev-vdW-DF2 missed our pass mark (0.2 eV and 25%, with differences under 50% off and 85% right in sign). Trends between faces are barely tested. No measured case had a halogen, a precursor or a large ligand, or was on Mo or a compound.", "In all 26 whole reactions that were checked against tabulated enthalpies (of metal halides, carbonyls and RuO₄), all four methods put the way from the gaseous precursor to the film too far uphill, by a mean 1.6 to 1.9 eV a molecule (47% to 57% of the mean size). Their spread doesn't show this error, and how it's shared among the steps is unknown.", "A random 75 early fragments were searched again, about three times as hard and from another seed. In rev-vdW-DF2 that found a state over 0.1 eV lower (3% of a mean formation energy) in 6 of them, by at most 0.8 eV. The larger ones among them had had about 50 to 65 starts on PET-MAD, where later ones have 112."], "formation_energy_eV": {"reaction": "Al(solid) + 7 CH4(g) + H2O(g) + NH3(g) → Al(C2H5)(dmap)* + 8 H2(g)", "rev-vdW-DF2": 2.74, "r²SCAN+rVV10": 3.33, "optB88-vdW": 2.36, "RPBE": 5.55, "range": "3.19 eV, 91% of their mean size (0.97 eV without RPBE)", "signs": "agree"}, "in_rev-vdW-DF2": {"bonded": "Al to 2 Al; O to 1 Al", "bonds_to_the_slab_Å": {"Al1–Al(s)": [2.55, 3.15], "O15–Al(s)": [1.92]}, "own_bonds_Å": {"Al1–C2": 2.0, "C2–C5": 1.54, "C9–C13": 1.52, "Al1–O15": 1.89, "C13–O15": 1.45, "C13–C16": 1.54, "Al1–N19": 2.1, "C16–N19": 1.49, "N19–C20": 1.48, "N19–C24": 1.48}, "bader_charge_e": -0.56, "bader_charges_e": {"Al1": 1.24, "C2": -0.65, "C5": 0.03, "C9": 0.02, "C13": 0.46, "O15": -1.43, "C16": 0.28, "N19": -1.11, "C20": 0.3, "C24": 0.28}, "work_function_eV": {"clean": 3.88, "with_it": 2.96}, "largest_move_of_a_slab_atom_Å": 0.35, "poses_and_their_eV_above_it_on_the_structures_mesh": [["Al to 2 Al; O to 1 Al", 0.0], ["Al to 3 Al; O to 1 Al", 0.15], ["Al to 3 Al; O to 1 Al", 0.19]], "structure_Å": "Al1 0.00 0.00 2.49; C2 -1.65 -0.10 3.60; H3 -1.47 -0.63 4.56; H4 -2.36 -0.75 3.06; C5 -2.33 1.26 3.88; H6 -1.69 1.94 4.45; H7 -3.28 1.15 4.44; H8 -2.58 1.78 2.94; C9 0.86 -3.69 3.54; H10 -0.19 -3.58 3.83; H11 1.42 -4.13 4.39; H12 0.92 -4.40 2.70; C13 1.45 -2.35 3.16; H14 2.48 -2.49 2.77; O15 0.68 -1.72 2.11; C16 1.46 -1.40 4.37; H17 0.54 -1.54 4.95; H18 2.32 -1.64 5.03; N19 1.51 0.02 3.95; C20 1.20 0.92 5.08; H21 0.21 0.66 5.50; H22 1.96 0.82 5.87; H23 1.18 1.95 4.72; C24 2.84 0.37 3.40; H25 3.62 0.24 4.17; H26 3.08 -0.28 2.54; H27 2.83 1.41 3.06; Al(s) 0.99 -1.95 0.23; Al(s) 0.35 1.00 0.17"}, "run_times": ["a search for a fragment's poses with the learned potential PET-MAD (171 atoms): 1,360 s on 16 vCPUs (AMD EPYC).", "relaxations with a learned potential, and not DFT (171 atoms): 35 s on one shared H100.", "rev-vdW-DF2 relaxation of a slab, 5 runs (144 to 171 atoms): 128 to 760 s each on 16 vCPUs (AMD EPYC, Intel Xeon).", "rev-vdW-DF2 single point on a slab, with a search for lower electronic states, 2 runs (144 atoms): 99 to 707 s each on 16 vCPUs (AMD EPYC, Intel Xeon).", "r²SCAN+rVV10 single point on a slab, with a search for lower electronic states, 2 runs (144 to 171 atoms): 380 to 1,466 s each on 16 vCPUs (Intel Xeon).", "optB88-vdW single point on a slab, with a search for lower electronic states, 2 runs (144 to 171 atoms): 102 to 275 s each on 16 vCPUs (AMD EPYC, Intel Xeon).", "RPBE single point on a slab, with a search for lower electronic states, 2 runs (144 to 171 atoms): 76 to 171 s each on 16 vCPUs (AMD EPYC, Intel Xeon).", "a run of the DFT code that needed more memory (171 atoms): 269 s on 16 vCPUs (AMD EPYC).", "rev-vdW-DF2 single point on a slab, with a search for lower electronic states (171 atoms): 490 s on 32 vCPUs (AMD EPYC).", "rev-vdW-DF2 force constants of an adsorbate by finite differences in the DFT code, 5 runs (171 atoms): 1,064 to 4,639 s each on 16 vCPUs (AMD EPYC, Intel Xeon)."]}